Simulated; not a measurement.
{"material": "amorphous Al₄₁B₃₂Si₂₀Zn₇ oxide", "nominal_atomic_percent": {"Al": 15.98, "B": 12.48, "O": 61.01, "Si": 7.8, "Zn": 2.73}, "how_its_cells_were_made": "The learned potential PET-MAD-S 1.6 cooled 6 melts of about 100 atoms (starting temperature 3700 to 4300 K) at 100 to 120 K/ps, with its pressure corrected to DFT's, to 45% of their starting temperature, and then to 300 K in a few ps. VASP, in r²SCAN+rVV10 without spin, then relaxed each glass's atoms and volume at 0 K. Springs kept the hot anions from pairing. So fast a quench leaves more disorder than a real glass has, and the composition may really crystallise or unmix.", "caution": "Some of these results are doubtful; see the notes after them.", "cells": 6, "density": {"method": "The volume that VASP's r²SCAN+rVV10 gave after the learned potential's quench.", "known_error": "It was 4% from the measured density (root mean square) in 45 oxide glasses and dense films.", "g_per_cm3": 2.61}, "thermal_conductivity": {"method": "Calculated by the harmonic theory of Allen and Feldman, in r²SCAN+rVV10 without spin, by our plane-wave PAW DFT code. That relaxed each cell's atoms again at its volume, to 0.003 eV/Å, and found its force constants by perturbation theory, at 500 eV and Γ. They were interpolated to 4×4×4 wavevectors, with the long-ranged forces of the Born charges. A mode's diffusivity sums its couplings to the others by the heat flux, and we gave that sum's delta function a Gaussian's standard deviation of 1.6 to 1.7 meV, which is four spacings of the lower half of the modes. The modes have Bose–Einstein statistics, and the structure is frozen at every temperature. Anharmonicity, the long free paths of sound waves, any electrons' heat and a film's interfaces are left out.", "known_error": "It usually reads low, and it failed its check on films. For about 55 bulk oxide glasses at room temperature, it gave a median 0.8 of the measured value, and 0.65 to 1.1 for eight in ten. About a quarter of those were measured as diffusivities, which we multiplied by our own heat capacities. For 19 oxide and nitride films the median was 0.8 too, but that range was 0.5 to 1.6, and it predicted the changes between one laboratory's films no better than assuming none. In–Zn and In–Ga–Zn oxides read 0.45 to 0.75, and no oxide of Hf or Zr could be checked. Other temperatures are nearly unchecked, and the cold values can be much lower still, as Si₃N₄'s was at 100 K.", "numerical_tests": "In tests on three to fourteen oxide cells each, other k-points, a higher cutoff or HSE06 moved the value at 300 K by under 2%. Twice the atoms moved Al₂O₃'s by 2%, and SiO₂'s by −1 ± 8%. VASP's force constants, with our own sum, agreed within 3% in two cells.", "cautions": ["Some of these results are doubtful; see the notes after them."], "at_300_k_w_per_m_k": 0.849, "its_standard_error_over_the_cells": 0.02, "by_cell_at_300_k_w_per_m_k": {"1": 0.854, "2": 0.92, "3": 0.876, "4": 0.778, "5": 0.804, "6": 0.864}, "thermal_diffusivity_at_300_k_mm2_per_s": 0.425, "by_temperature_w_per_m_k": {"100 K": 0.398, "150 K": 0.568, "200 K": 0.692, "250 K": 0.782, "300 K": 0.849, "400 K": 0.939, "500 K": 0.994, "600 K": 1.03}, "notes_on_the_results": {"cautions": ["In cell 5, some interpolated modes away from Γ are imaginary, and are left out.", "In cell 5, halving or doubling the Gaussian changes the value at 100 K by 12%."]}}, "minimum_thermal_conductivity": {"method": "Cahill and Pohl's formula, for comparison, with the speeds of sound from Voigt's averages of VASP's r²SCAN+rVV10 elastic constants. For those a learned potential proposed how the ions follow a strain.", "known_error": "For about 75 oxides and nitrides, the value at 300 K was a median 1.0 times the measured one, and 0.7 to 1.6 for eight in ten. Such cells' Young's moduli average about a fifth under the measured ones, so the speeds are probably a tenth low.", "longitudinal_and_transverse_speeds_km_per_s": [6.33, 3.6], "at_300_k_w_per_m_k": 1.2, "at_high_temperature_w_per_m_k": 1.4}, "thermodynamics": {"method": "Our harmonic sums over the same r²SCAN+rVV10 modes of our DFT code, at constant volume.", "known_error": "They weren't checked against measurements. They leave out anharmonicity, expansion, the glass transition and the configurational entropy.", "heat_capacity_j_per_g_k": {"100 K": 0.269, "150 K": 0.424, "200 K": 0.559, "250 K": 0.673, "300 K": 0.767, "400 K": 0.909, "500 K": 1.01, "600 K": 1.07}, "vibrational_entropy_at_300_k_j_per_k_and_mole_of_atoms": 13.9, "zero_point_energy_mev_per_atom": 105.0}, "vibrations": {"method": "Our sums over the same harmonic r²SCAN+rVV10 modes and Allen–Feldman diffusivities of our DFT code, with the cells pooled. A participation ratio is 1 where all atoms share a mode's energy equally.", "known_error": "They weren't checked against measurements. In four cells of various glasses, VASP's wavenumbers agreed within about 5 cm⁻¹ (root mean square). So small a cell describes the lowest band poorly, and overstates a localised mode's participation ratio.", "columns": ["per cent of the modes", "their mean diffusivity in mm²/s", "per cent of the conductivity at 300 K", "their mean participation ratio at Γ", "per cent of the infrared intensity at Γ, by the Born charges of every cell"], "by_wavenumber_per_cm": {"0 to 100": [5.3, 0.764, 15.8, 0.3, 0.2], "100 to 200": [12.4, 0.558, 26.1, 0.4, 0.8], "200 to 300": [12.1, 0.483, 20.6, 0.43, 2.3], "300 to 400": [11.8, 0.411, 15.2, 0.43, 4.3], "400 to 500": [9.4, 0.339, 8.7, 0.4, 6.2], "500 to 600": [8.2, 0.292, 5.5, 0.34, 6.0], "600 to 700": [9.4, 0.228, 4.0, 0.28, 10.1], "700 to 800": [7.2, 0.202, 2.2, 0.25, 8.7], "800 to 900": [5.1, 0.149, 0.9, 0.17, 7.7], "900 to 1000": [4.2, 0.091, 0.3, 0.11, 7.5], "1000 to 1100": [4.5, 0.092, 0.3, 0.1, 9.3], "1100 to 1200": [3.5, 0.142, 0.2, 0.09, 9.5], "1200 to 1300": [2.2, 0.143, 0.1, 0.07, 7.9], "1300 to 1400": [1.4, 0.099, 0.0, 0.05, 5.5], "1400 to 1500": [2.1, 0.147, 0.1, 0.05, 8.2], "1500 to 1600": [1.2, 0.127, 0.0, 0.04, 5.2], "1600 to 1700": [0.2, 0.056, 0.0, 0.04, 0.2], "1900 to 2000": [0.1, 0.009, 0.0, 0.02, 0.2]}}, "dielectric_response": {"method": "Perturbation theory in r²SCAN+rVV10 by our DFT code, on a shifted 2×2×2 mesh, with the ions' part from the harmonic modes at Γ. One soft mode can dominate that part in a cell, so these are medians over every cell.", "known_error": "These weren't themselves checked against measurements. In 356 oxide cells both constants were a median 2% above those of a method in VASP, whose static constant erred by about 25% against measured oxides. That one was 1.6 to 1.8 times too high for five of nine films with much La or Zr, and only 0.4 to 0.6 of the four highest measured constants, those of Nb₂O₅, SrTa₂O₆, LaLuO₃ and a bismuth borate.", "electronic_dielectric_constant": 2.43, "static_dielectric_constant": 5.7, "mean_born_charges_e": {"Al": 2.72, "B": 2.14, "O": -1.66, "Si": 3.18, "Zn": 2.07}}, "notes_on_the_results": {"caution": ["In these cells, as last relaxed in r²SCAN+rVV10 by our DFT code, boron has only two neighbours within 2 Å at 1 of 74 sites. The learned potential's fast quench often leaves such atoms, which a real glass needn't have. In r²SCAN+rVV10, cells with them typically have a harmonic mode at 1,800 to 2,100 cm⁻¹, which cells without them lack."]}, "run_times": ["r²SCAN+rVV10 relaxation, perturbation theory with a field and Allen–Feldman sums in our DFT code, 6 runs (97 to 103 atoms): 331 to 427 s each on 16 vCPUs (AMD EPYC)."]}